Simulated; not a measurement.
{"formula": "GaGeMoO6", "space_group": "P4_2nm", "property": "altermagnetism and spin splitting", "method": {"name": "r²SCAN+U (U = 2.7 eV on Mo)", "program": "dft", "known_error": "Its classing of a given order agreed with a second analysis for all 137 antiferromagnets in our tests, and r²SCAN overstated the largest splitting by 40% in the one metal that we set against photoemission (Yang et al., arXiv:2405.12575)."}, "notes": ["A mean splitting is over a k-mesh with points where symmetry allows no splitting, which in our tests made it typically 5% too low, and can hide most of a small one.", "The remaining notes are on the crystal's structure and ground state.", "The gap in r²SCAN+U may be too narrow, but a U on Mo or W can also open a gap in a crystal that is really a metal.", "r²SCAN+U can choose the wrong magnetic order, or give one to a crystal that really has none.", "A U can give moments to a compound with one d electron that really has none, as it does the metal SrVO₃, and VO₂, whose ions really pair."], "structure": {"cell": {"a": 4.493, "c": 9.019}, "sites": [["Ga", "2a", 0, 0, 0], ["Ge", "2a", 0, 0, 0.3344], ["Mo", "2a", 0, 0, 0.6669], ["O", "4c", 0.1924, 0.1924, 0.4959], ["O", "4c", 0.1955, 0.1955, 0.1739], ["O", "4c", 0.203, 0.203, 0.8348]], "relaxed_in": "r²SCAN+U (U = 2.7 eV on Mo)", "starting_structure": "a calculated one from the Alexandria database"}, "values": {"is_altermagnet": true, "largest_spin_moment_within_a_sphere_μB": 0.57, "wave_type": "d", "mean_splitting_in_the_top_1_eV_of_filled_states_eV": 0.034, "mean_splitting_in_the_bottom_1_eV_of_empty_states_eV": 0.1, "largest_splitting_in_those_filled_states_eV": 0.376, "is_clearly_below_other_sorts_of_order": true, "best_other_order_less_best_altermagnet_meV_per_magnetic_atom": 6.0}, "ground_state": {"method": "r²SCAN+U", "program": "dft", "energy_above_hull_meV_per_atom": 6, "magnetic_order": "antiferromagnetic"}, "notes_on_the_results": {"notes": ["In the calculated order, spins are parallel out to 4.49 Å, and opposed in all of the Mo–Mo pairs at 5.52 Å and in none at 6.35 Å. The real crystal's pattern can be another.", "It is an altermagnet, of d-wave type. No translation or inversion takes one spin's atoms to the other's, but a fourfold screw rotation does. So the two spins' bands are split, with a sign that changes across two surfaces through Γ. Of the orders that were searched, the best that isn't an altermagnet lies 6 meV per Mo higher. That compares the best order of each sort on the structure and k-points of the search's rougher runs, and so leaves out what each gains by relaxing. An order that alternates from cell to cell is no altermagnet. For each of the 5 distinct ways to double the cell, the one that is most like this order was also run, with no atom moved from this order's own relaxed structure. The lowest of those, which alternates across the (001) planes, lies 6.6 meV per Mo higher. The energy that is given for the best other order counts the lowest of the doubled cells too.", "The splittings leave out spin–orbit coupling, and are between each band and the same band of the other spin at its k-point. The largest splitting found in the top 1 eV of the filled states is 0.38 eV, between −0.38 and 0.00 eV from the valence top, at a point near k = (0.27, 0.27, 0). Bands are paired in order of energy, which understates a splitting where they cross. Here k is in the reciprocal axes of the conventional cell."]}, "run_times": {"this_property": ["r²SCAN+U single point (18 atoms, 128 k-points, spin-polarised): 36 s on 4 vCPUs (AMD EPYC).", "r²SCAN+U single point, 5 runs (36 atoms, 64 k-points, spin-polarised): 17 to 32 s each on 16 vCPUs (AMD EPYC), summing to 2.2 min.", "Together these used 38 vCPU-minutes."]}}